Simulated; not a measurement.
{"formula": "Sr3RhO6", "space_group": "R-3", "property": "magnetic ordering temperature, exchange couplings and magnons", "method": {"name": "r²SCAN fit to collinear orders' energies, with a classical Monte Carlo", "program": "The DFT code and UppASD 6.0.2", "known_error": "On insulators in our tests, it came within a quarter of the measured ordering temperature for 8 of 17, and was mostly too high."}, "notes": ["These values belong to the calculated collinear order, which may well not be the real one, and another order would have others.", "The couplings are from the energies of collinear orders, with the relaxed crystal held. 10 runs were made, in cells of up to 40 atoms. The k-meshes have 27 to 54 points.", "The model leaves out anisotropy, which can hold a collinear order against a small gain.", "The Curie–Weiss temperature is much rougher than an ordering temperature, and can have the wrong sign where couplings compete.", "A coupling's neighbours are the number of such pairs that an atom of its first site has, on average.", "With the same couplings, quantum spins S would have mean-field and Curie–Weiss temperatures (S + 1)/S times as large as these classical ones.", "An element's sites are numbered as they come in the structure.", "The remaining notes are on the crystal's structure and ground state.", "r²SCAN can choose the wrong magnetic order, or give one to a crystal that really has none."], "caution": "The crystal's structure or ground state is in some doubt; see the notes after the results.", "structure": {"cell": {"a": 9.824, "c": 11.347}, "sites": [["Sr", "18f", 0.0419, 0.2702, 0.2023], ["Rh", "3a", 0, 0, 0], ["Rh", "3b", 0, 0, 0.5], ["O", "18f", 0.0252, 0.1766, 0.4055], ["O", "18f", 0.0267, 0.173, 0.9017]], "relaxed_in": "r²SCAN", "starting_structure": "a calculated one from the Alexandria database"}, "values": {"curie_temperature_K": null, "mean_field_temperature_K": null, "curie_weiss_temperature_K": -49, "model_keeps_the_order": false, "magnon_bandwidth_meV": null, "mean_spins_with_what_they_induce_μB": {"Rh1": 3.0, "Rh2": 3.0}, "chief_couplings": [{"pair": "Rh1–Rh2", "distance_Å": 5.67, "neighbours": 2, "spins": "opposed", "J_meV": 0.11}, {"pair": "Rh1–Rh2", "distance_Å": 5.98, "neighbours": 6, "spins": "opposed", "J_meV": -1.44}, {"pair": "Rh1–Rh1", "distance_Å": 6.82, "neighbours": 6, "spins": "parallel", "J_meV": -0.68}, {"pair": "Rh2–Rh2", "distance_Å": 6.82, "neighbours": 6, "spins": "parallel", "J_meV": -0.71}]}, "ground_state": {"method": "r²SCAN", "program": "dft", "energy_above_hull_meV_per_atom": 45, "magnetic_order": "ferrimagnetic"}, "notes_on_the_results": {"notes": ["They are fitted to E = −Σ J e·e over pairs of unit vectors, so a positive J favours parallel spins. There are 4 couplings, out to 6.8 Å, which take in those of longer bonds. The fit misses the energies by 0.05 meV per spin, where those energies span 8.6 meV per spin.", "All of one atom's couplings add up to: Rh1 +4.39, Rh2 +4.17 meV. In such a sum each counts as positive where it favours this order. In the model, parallel spins lie 8.4 meV per spin above this order, with the structure held.", "Cooled in UppASD, the model ends in a spiral or canted state, 1.2 meV per spin below this order. That gain is 35.4% of the cooled state's energy. In that state the Rh1–Rh2 pairs at 5.98 Å that are opposed in this order have a mean cosine of −0.50, and the Rh2–Rh2 pairs at 6.82 Å that are parallel in this order have a mean cosine of −0.50.", "In a classical Monte Carlo (UppASD) the cooled state orders at 15 K, against 26 K in mean field. Since that state isn't the collinear order that was calculated, neither of its temperatures is given as a value.", "The remaining notes are on the crystal's structure and ground state.", "Without a U, the gap in r²SCAN of a compound with moments on an open d shell can be several times too narrow.", "The ground state leaves out spin–orbit coupling, which is strong on Rh, and can change or remove the moments, and with them the order and any gap."]}, "run_times": {"this_property": ["r²SCAN single point, 2 runs (20 atoms, 54 k-points, spin-polarised): 18 s each on 4 vCPUs (AMD EPYC).", "r²SCAN single point, 8 runs (40 atoms, spin-polarised): from 13 s (3×3×3 k-mesh) to 36 s (36 k-points) on 16 vCPUs (AMD EPYC), summing to 3.0 min.", "UppASD, classical Heisenberg Monte Carlo temperature scan with the model's ground state (2 spins and 14 couplings per cell, supercells of some thousands of spins): 16 s on 16 vCPUs (Intel Xeon).", "Together these used 55 vCPU-minutes."]}}